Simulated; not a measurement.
{"formula": "HfRhSi", "space_group": "Pnma", "property": "orbital make-up of the electronic states", "method": {"name": "r²SCAN, with Löwdin's projections of the states", "program": "our DFT code", "known_error": "In our tests on 61 crystals, our DFT code and VASP agreed within 0.05 eV on a centre and 1 point on a share nine times in ten, but another choice of orbitals often changes a share by 10 to 60% of itself, and typically moves a centre by 0.1 eV, or by 0.3 for an early metal's d and 0.7 for a metal's p."}, "notes": ["Our DFT code projects the states on free atoms' orbitals, made orthogonal by Löwdin's method, and our own script averages over energy, so counts and shares are approximate.", "A shell's centre is the mean energy of the middle 80% of its filled states, over all its element's atoms, and its marks are the means around their 10% and 90% points. Its count includes its share of the bonds, so a formally empty shell has one too.", "Energies are from the Fermi level, and states are counted down to −12 eV, or −17 for Hf 5d and Si 3p. A shell may have gaps between its marks, so its centre is a mean and needn't be a level. Weight in a distant band can pull a mark far out, and the centre too.", "Densities of states are of both spins, and are converged to about 5%, except beside narrow peaks and in dips. Those at the Fermi level are averaged over about 0.1 eV, so beside a steep edge they take in its tail.", "The rest of the states lies in shells that aren't named, such as most elements' outer s, or in no orbital, as between the atoms. Most metals' empty p shells aren't projected on, so their neighbours' counts and shares take in part of that weight.", "These states are calculated without spin–orbit coupling, which would split Hf 5d."], "values": {"filled_shells": {"Hf 5d": {"electrons_per_atom": 3.1, "centre_eV": -2.67, "lower_mark_eV": -7.0, "upper_mark_eV": -0.4}, "Rh 4d": {"electrons_per_atom": 8.3, "centre_eV": -3.33, "lower_mark_eV": -5.4, "upper_mark_eV": -1.4}, "Si 3p": {"electrons_per_atom": 3.0, "centre_eV": -3.76, "lower_mark_eV": -6.0, "upper_mark_eV": -0.9}}, "states_at_the_fermi_level_per_eV_per_atom": 0.64, "mean_states_per_eV_per_atom_in_ranges_from_the_fermi_level": {"−1.5 to 0 eV": 0.56, "−0.3 to 0 eV": 0.65, "0 to 0.3 eV": 0.63, "0 to 1.5 eV": 0.42}, "shares_at_the_fermi_level_percent": {"Hf 5d": 47, "Rh 4d": 31, "Si 3p": 15, "the rest": 7}, "states_at_the_fermi_level_per_eV_per_atom_of_its_element": {"Hf 5d": 0.91, "Rh 4d": 0.6, "Si 3p": 0.29}}, "structure": {"cell": {"a": 6.491, "b": 3.899, "c": 7.407}, "sites": [["Hf", "4c", 0.0198, 0.25, 0.1854], ["Rh", "4c", 0.1489, 0.25, 0.5663], ["Si", "4c", 0.2738, 0.25, 0.8835]], "relaxed_in": "r²SCAN", "starting_structure": "a calculated one from the Materials Project"}, "ground_state": {"method": "r²SCAN", "program": "our DFT code", "energy_above_hull_meV_per_atom": 0, "magnetic_order": "none"}, "notes_on_the_results": {"notes": ["Within 1.5 eV of the Fermi level the density of states, per eV and atom and averaged over about 0.1 eV, is highest (0.82) at the lower end of that range. Within 1.5 eV of the Fermi level it is lowest (0.069) at +0.80 eV."]}, "run_times": {"this_property": ["Our DFT code, r²SCAN single point with density of states (12 atoms, 270 k-points, 1,530-point k-mesh for the density of states): 33 s on 16 vCPUs (AMD EPYC)."]}}